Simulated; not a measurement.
{"what": "The passage of one Ru atom through monolayer 1H-WSe₂ with two neighbouring empty Se columns.", "series": ["Metals through monolayer 1H-WSe₂ with two neighbouring empty Se columns (the metal changes)", "Ru through openings in monolayer 1H-WSe₂ (the opening changes)"], "method": "Plane-wave PAW DFT in our DFT code, with a smooth cutoff about 450 eV, Gaussian smearing of 0.01 eV, a dipole correction and a search for lower electronic states at each minimum and top. Structures, and every value that names no other method, are from r²SCAN+rVV10 on Γ alone, at its own lattice constant. The values of HSE06+rVV10, rev-vdW-DF2, RPBE are single points at those structures, and not their own minima or saddles. HSE06's rVV10 has our DFT code's own fitted damping. RPBE has no dispersion. Each value under energies includes the change that r²SCAN+rVV10 gave on a Γ-centred 3×3 k-mesh. The periodic cell is neutral, with one guest, and the sheet free-standing, with no substrate, metal film or field. Energies are static, with no zero-point or thermal terms, and with collinear spin and no spin–orbit coupling.", "search": "The learned potential PET-MAD-S 1.6 proposed the structures: it dropped the atom on up to ten spots of each face (or of one, where they're alike) and put it at 16 random places in the sheet, all within 3.1 Å of the defect's middle, and relaxed 14 ways through, of which 2 had their minima relaxed in DFT. The minima and tops given here were then relaxed in r²SCAN+rVV10, with every atom free and the cell fixed, the tops by a climbing elastic band. The atom was also dropped into the widest channel in r²SCAN+rVV10 itself. The path is the lowest over all those hops, which may be joined through copies by symmetry. Hops that looked far lower than the highest weren't climbed. No path was tried on which the atom stays behind in place of one of the sheet's, so a lower route may exist. The landings and the path were chosen on the coarser k-mesh. In choosing the deepest minimum, two more within 0.15 eV of the lowest were also compared on the finer one.", "lab_check": "The barriers are unchecked, as we found no measured one for a metal's passage through a known opening. Against related measurements, mostly on supported sheets or bulk crystals, r²SCAN+rVV10 missed two of our marks. Taking a top under the free atom's energy plus 0.3 eV as passable, it gave 4 of 5 reported outcomes (3 of them inferred with DFT's help), but not the only one that was blocked, Au at bilayer silica. For K on graphene it gave a binding 46% (0.46 eV) stronger, and a height just over 7% lower, than those on graphite, against marks of 25% and 7%. It met our marks on 6 bond lengths in graphene's holes (1.2% off on average; 4 are EXAFS fits of N-doped carbon powders) and on adatoms' sites and magnetism (5 of 6 right, but not Co's site).", "known_errors": "The search can miss a lower path or minimum. A second one, with other random starts and twice the effort, moved 5 of 58 random cases' barriers by over 0.1 eV: one down by 0.4 eV (53%), and four up by 8 to 14%. Another learned potential led DFT to a barrier over 0.1 eV lower in 2 of 27 (by 4 to 5%), and to such a deeper minimum in 1 of 28 (by 7% of its binding). Cells about twice as large moved 10 barriers by 0.05 eV on average (1.5% of their mean, but 45% of the smallest), and their binding energies by up to 7%, though the cases that depend most on the k-mesh weren't among them. In 4 cases VASP, on the same structures, differed by up to 0.02 eV in the barrier (at most 8%) and up to 0.13 eV in the binding energy (29% of that one).", "definitions": "A minimum counts if the guest has pulled none of the sheet's atoms from its place and lies within 3.9 Å of the defect's axis, or else only where no other was found. A landing is the lowest such one that an atom dropped from that side relaxed into, which can lie within the sheet, or at which the proposed paths stopped at over 2.2 Å from the middle on that side, if the way from there has the same top. A barrier is the path's top over that landing, so it leaves out the energy to get away again afterwards. The binding energy is the free atom's and the empty sheet's, less that of the deepest minimum that counts, which needn't lie on the path. A height is over the sheet's middle plane, as that lies about the atom. The solid metal is hcp Ru.", "empty_sheet": {"cell": "W27Se50", "unstrained_lattice_constant_A": 3.299, "faces_are_alike": true, "widest_straight_channel_radius_to_the_nuclei_A": 1.65, "cell_moment_muB": {"r²SCAN+rVV10": 0.0, "HSE06+rVV10": 0.0, "rev-vdW-DF2": 0.0, "RPBE": 0.0}, "highest_filled_and_lowest_empty_level_from_the_upper_vacuum_eV": {"r²SCAN+rVV10": [-5.37, -4.51], "HSE06+rVV10": [-5.61, -4.37]}, "about": "This is the lowest form that was found from starts near the plain cut. One whose atoms have hopped to other sites could be lower.", "largest_move_as_the_opening_relaxed_A": 0.38}, "free_atom_moment_muB": {"r²SCAN+rVV10": 4.0, "HSE06+rVV10": 4.0, "rev-vdW-DF2": 4.0, "RPBE": 4.0}, "outcome": "In r²SCAN+rVV10 the cell's moment is 2 μB at the upper landing and 0 at the top, so the barrier assumes that the spin changes freely on the way. In r²SCAN+rVV10 the opening holds the atom 3.0 eV more tightly than the perfect sheet does, so getting away costs more than passing.", "energies": {"barrier_from_above_eV": {"r²SCAN+rVV10": 0.28, "HSE06+rVV10": 0.29, "rev-vdW-DF2": 0.09, "RPBE": 0.37}, "binding_energy_eV": {"r²SCAN+rVV10": 5.22, "HSE06+rVV10": 4.98, "rev-vdW-DF2": 5.44, "RPBE": 4.28}, "top_over_the_free_atom_eV": {"r²SCAN+rVV10": -4.94, "HSE06+rVV10": -4.68, "rev-vdW-DF2": -5.35, "RPBE": -3.92}, "deepest_minimum_over_the_solid_metal_eV": {"r²SCAN+rVV10": 1.45}, "top_over_the_solid_metal_eV": {"r²SCAN+rVV10": 1.73}, "deepest_minimum_over_an_adatom_on_the_perfect_sheet_eV": {"r²SCAN+rVV10": -3.04, "HSE06+rVV10": -3.03, "rev-vdW-DF2": -2.93, "RPBE": -2.68}, "top_over_an_adatom_on_the_perfect_sheet_eV": {"r²SCAN+rVV10": -2.76, "HSE06+rVV10": -2.74, "rev-vdW-DF2": -2.84, "RPBE": -2.31}}, "agreement": {"barrier_from_above": "The 4 functionals span 0.28 eV (100% of r²SCAN+rVV10's value), and agree on the sign.", "binding_energy": "The 4 functionals span 1.16 eV (22% of r²SCAN+rVV10's value), and agree on the sign.", "top_over_the_free_atom": "The 4 functionals span 1.43 eV (29% of r²SCAN+rVV10's value), and agree on the sign."}, "landing_from_above": {"height_A": 1.62, "nearest_neighbours_A": {"W": [2.46, 2.5, 2.59], "Se": [2.64]}, "guest_hirshfeld_moment_muB": 1.69, "guest_bader_charge_e": -0.19, "largest_move_of_a_sheet_atom_A": 0.38, "cell_moment_muB": {"r²SCAN+rVV10": 2.0, "HSE06+rVV10": 2.0, "rev-vdW-DF2": 2.0, "RPBE": 2.0}, "highest_filled_and_lowest_empty_level_from_the_upper_vacuum_eV": {"r²SCAN+rVV10": [-5.04, -4.48], "HSE06+rVV10": [-5.31, -4.33]}}, "top_of_the_path": {"height_A": -0.16, "nearest_neighbours_A": {"W": [2.37, 2.41, 2.43, 3.12], "Se": [2.61]}, "guest_hirshfeld_moment_muB": 0.0, "guest_bader_charge_e": -0.52, "sheet_bonds_opened": ["W–W from 2.80 to 4.12 Å"], "sheet_bonds_made": ["Se–W from 4.11 to 2.74 Å", "Se–W from 4.11 to 2.87 Å"], "largest_move_of_a_sheet_atom_A": 1.33, "cell_moment_muB": {"r²SCAN+rVV10": 0.0, "HSE06+rVV10": 0.0, "rev-vdW-DF2": 0.0, "RPBE": 0.0}, "highest_filled_and_lowest_empty_level_from_the_upper_vacuum_eV": {"r²SCAN+rVV10": [-5.11, -4.44], "HSE06+rVV10": [-5.39, -4.34]}, "energy_of_bending_the_sheet_alone_eV": 2.86}, "path": {"about": "From above to below, in r²SCAN+rVV10, without the finer mesh. Energies count from the landing from above, and the images' include the smearing's entropy.", "steps": [{"minimum_eV": 0.0, "height_A": 1.62, "nearest_neighbours_A": {"W": [2.46, 2.5, 2.59], "Se": [2.64]}}, {"hop": "climbed", "top_eV": 0.2, "images_height_A": [1.62, 1.35, 1.02, 0.89, 0.68], "images_eV": [0.0, 0.0, 0.15, 0.2, 0.11], "images_cell_moment_muB": [2.0, 2.0, 2.0, 0.0, 0.0]}, {"minimum_eV": 0.11, "height_A": 0.68, "nearest_neighbours_A": {"W": [2.35, 2.37, 2.44], "Se": [2.66]}}, {"hop": "climbed", "top_eV": 0.23, "images_height_A": [0.68, 0.12, 0.19, -0.16, -0.1, -0.22, -0.68], "images_eV": [0.11, 0.17, 0.23, 0.23, 0.19, 0.13, 0.11], "images_cell_moment_muB": [0, 0, 0, 0, 0, 0, 0]}, {"minimum_eV": 0.11, "height_A": -0.68, "nearest_neighbours_A": {"W": [2.35, 2.37, 2.44], "Se": [2.66]}}, {"hop": "a copy of another by symmetry", "top_eV": 0.2, "images_height_A": [-0.68, -0.89, -1.02, -1.35, -1.62], "images_eV": [0.11, 0.2, 0.15, 0.0, 0.0], "images_cell_moment_muB": [0.0, 0.0, 2.0, 2.0, 2.0]}, {"minimum_eV": 0.0, "height_A": -1.62, "nearest_neighbours_A": {"W": [2.46, 2.5, 2.59], "Se": [2.64]}}], "crosses_this_far_from_the_axis_A": 1.3, "higher_paths_tops_eV": [0.79]}, "structures": {"about": "Cartesian positions in Å, from r²SCAN+rVV10, of the guest and of 24 of the sheet's atoms about its way.", "cell": [[14.846, 8.572, 0.0], [-14.846, 8.572, 0.0], [0.0, 0.0, 17.0]], "empty": ["W 4.07 -3.30 0.00", "W 2.13 -0.62 0.00", "Se 3.93 -1.40 1.64", "Se 3.93 -1.40 -1.64", "Se -3.95 1.44 1.66", "Se -3.95 1.44 -1.66", "W -0.66 -0.38 0.00", "W -2.23 2.23 0.00", "Se -2.43 4.16 1.64", "W 0.53 2.15 0.00", "Se 2.18 1.26 1.67", "Se 2.18 1.26 -1.67", "Se 0.76 4.10 1.64", "Se 0.76 4.10 -1.64", "W 3.99 2.30 0.00", "W -2.34 -3.18 0.00", "Se -0.73 -4.14 1.66", "Se -0.73 -4.14 -1.66", "W 0.82 -3.04 0.00", "Se 2.39 -4.18 1.64", "Se 2.39 -4.18 -1.64", "W -3.93 -0.43 0.00", "Se -2.17 -1.25 1.72", "Se -2.17 -1.25 -1.72"], "landing_from_above": ["Ru 0.37 -1.42 1.64", "W 4.09 -3.34 0.01", "W 2.24 -0.63 0.05", "Se 3.99 -1.43 1.68", "Se 3.96 -1.44 -1.64", "Se -3.99 1.47 1.65", "Se -3.98 1.47 -1.67", "W -0.79 -0.02 -0.02", "W -2.27 2.32 -0.01", "Se -2.44 4.21 1.66", "W 0.52 2.29 0.00", "Se 2.20 1.31 1.67", "Se 2.18 1.28 -1.63", "Se 0.76 4.17 1.67", "Se 0.75 4.16 -1.68", "W 3.99 2.31 0.00", "W -2.36 -3.24 0.04", "Se -0.75 -4.23 1.70", "Se -0.73 -4.19 -1.62", "W 0.92 -3.25 0.04", "Se 2.48 -4.29 1.69", "Se 2.48 -4.25 -1.69", "W -3.98 -0.41 -0.01", "Se -2.26 -1.22 1.71", "Se -2.19 -1.27 -1.65"], "top_of_the_path": ["Ru -0.01 -1.28 -0.14", "W 4.08 -3.35 -0.02", "W 2.30 -0.59 -0.08", "Se 3.97 -1.43 1.63", "Se 4.00 -1.44 -1.72", "Se -3.80 1.40 1.65", "Se -3.78 1.39 -1.54", "W -1.68 0.46 0.19", "W -2.32 2.83 0.04", "Se -2.46 4.48 1.81", "W 0.43 2.37 -0.02", "Se 2.17 1.30 1.57", "Se 2.18 1.35 -1.66", "Se 0.75 4.19 1.66", "Se 0.73 4.21 -1.68", "W 3.99 2.32 -0.03", "W -2.34 -3.34 0.02", "Se -0.73 -4.31 1.70", "Se -0.73 -4.32 -1.68", "W 0.92 -3.45 0.01", "Se 2.53 -4.31 1.72", "Se 2.50 -4.32 -1.72", "W -4.12 -0.66 0.03", "Se -2.35 -1.44 1.76", "Se -2.15 -1.37 -1.62"]}, "run_times": ["relaxation with r²SCAN+rVV10 in our DFT code (3 atoms): 8 s on 8 vCPUs (AMD EPYC).", "starting structures, relaxed by the learned potential PET-MAD-S 1.6 (77 atoms): 65 s on 4 vCPUs (AMD EPYC).", "r²SCAN+rVV10 relaxations in our DFT code, with searches for lower electronic states, 23 runs (77 to 78 atoms): 145 to 774 s each on 16 vCPUs (AMD EPYC).", "a search for resting places and paths, by the learned potential PET-MAD-S 1.6 (78 atoms): 1,893 s on 8 vCPUs (AMD EPYC).", "r²SCAN+rVV10 climbing elastic band in our DFT code, with a search for lower electronic states at its top, 3 runs (78 atoms): 827 to 2,011 s each on 16 vCPUs (AMD EPYC).", "single points in our DFT code, with searches for lower electronic states, by r²SCAN+rVV10, rev-vdW-DF2, RPBE, 6 runs (1 to 78 atoms): 30 to 1,223 s each on 16 vCPUs (AMD EPYC, Intel Xeon).", "HSE06+rVV10 single point in our DFT code, started from r²SCAN+rVV10's, with searches for lower electronic states, 4 runs (1 to 78 atoms): 26 to 69 s each on one H200.", "single points in our DFT code, with searches for lower electronic states, by r²SCAN+rVV10 (77 atoms): 707 s on 16 vCPUs (AMD EPYC).", "r²SCAN+rVV10 relaxation of the solid metal in our DFT code (2 atoms): 10 s on 8 vCPUs (AMD EPYC)."]}